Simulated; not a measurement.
{"formula": "CePt", "space_group": "Cmcm", "property": "relaxed structure and ground state", "method": {"name": "BEEF-vdW", "program": "VASP 6.6.1", "in_general": "The crystal is relaxed with density functional theory in VASP, a plane-wave PAW code, using BEEF-vdW, a nonlocal van der Waals functional that was trained on molecules, solids and surfaces, with spin. DFT starts from a learned potential's guess (PET-MAD or PET-OMat) where that lies near the starting structure, and from the starting structure too where the guess goes far. A few collinear magnetic orders are tried wherever a moment survives, and the relaxation keeps the starting symmetry unless such an order lowers it. All this is at 0 K, for perfectly ordered crystals, without zero-point energy, spin–orbit coupling or a Hubbard U. VASP gives the energies, forces and stresses, and our own optimiser moves the atoms and the cell, with the stress corrected for the finite cutoff."}, "notes": ["Ce's 4f electrons are in the valence. Functionals often place such levels poorly, and we haven't tested BEEF-vdW on them."], "values": {"volume_Å3_per_atom": 24.31, "density_g_per_cm3": 11.45, "formation_energy_eV_per_atom": -1.07, "band_gap_eV": 0.0, "magnetic_order": "none"}, "structure": {"cell": {"a": 3.877, "b": 11.168, "c": 4.491}, "sites": [["Ce", "4c", 0, 0.1357, 0.25], ["Pt", "4c", 0, 0.4043, 0.25]], "relaxed_in": "BEEF-vdW", "starting_structure": "a measured one from the Crystallography Open Database", "before_relaxation": {"space_group": "Cmcm", "cell": {"a": 3.884, "b": 10.845, "c": 4.516}, "sites": [["Ce", "4c", 0, 0.1362, 0.25], ["Pt", "4c", 0, 0.414, 0.25]]}}, "measured": ["Measured at an unlisted temperature: a = 3.884 Å, b = 10.845 Å and c = 4.516 Å (Blanco et al., Journal of Magnetism and Magnetic Materials 108, 51, 1992; COD 1539783). The relaxed volume is 2.2% larger. In the measured cell, the relaxed fractional coordinates put every atom within 0.11 Å of its measured place. One Pt atom's 2 nearest Pt in the measured crystal lie at a mean of 2.93 Å, and in the relaxed one the same atoms lie at a mean of 3.10 Å. Either the calculation or the measurement may be at fault, since published coordinates are often much less sure than the cell."], "notes_on_the_results": {"notes": ["Relaxed CePt: space group Cmcm, 4 atoms in the primitive cell, 24.31 Å³ per atom, 11.45 g/cm³", "Neighbours: Ce has 7 Pt (5 at 3.00 and 2 at 3.23 Å) and 8 Ce (2 at 3.77, 2 at 3.88 and 4 at 3.91 Å). Pt has 7 Ce (5 at 3.00 and 2 at 3.23 Å) and 2 Pt at 3.10 Å.", "Formation energy: −1.070 eV per atom, from fcc Ce (space group Fm-3m) and fcc Pt (space group Fm-3m, ferromagnetic in BEEF-vdW, unlike the real metal).", "Magnetism: no moments. No lower state came from starting with parallel or opposed spins.", "Band gap (BEEF-vdW): none, so it is a metal. The density of states at the Fermi level, averaged over about 0.1 eV, is 3.30 per eV per atom."]}, "run_times": {"this_calculation": ["VASP, BEEF-vdW single point, 8 runs (light settings): from 87 s (4 atoms, 240 k-points) to 9.8 min (8 atoms, 120 k-points, spin-polarised) on 16 vCPUs, summing to 40 min.", "The learned potential PET-OMat, finite-difference Hessian to precondition DFT's relaxation, 2 runs (4 atoms): 11 s each on 4 vCPUs (AMD EPYC).", "VASP, BEEF-vdW relaxation, 2 runs (4 atoms): 3.3 min (200 k-points, 5 steps) and 6.3 min (1,152 k-points, 3 steps) on 16 vCPUs.", "VASP, BEEF-vdW single point with band energies (4 atoms, 480 k-points, bands at 204 k-points): 4.4 min on 16 vCPUs (AMD EPYC).", "Together these used 15 vCPU-hours."]}}